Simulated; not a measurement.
{"material": "amorphous Hf₃₅Ti₃₅Zr₃₀ oxide", "nominal_atomic_percent": {"Hf": 11.67, "O": 66.67, "Ti": 11.67, "Zr": 10.0}, "how_its_cells_were_made": "The learned potential PET-MAD-S 1.6 cooled 6 melts of about 101 atoms (starting temperature 4100 to 4500 K) at 91 to 98 K/ps, with its pressure corrected to DFT's, to 45% of their starting temperature, and then to 300 K in a few ps. VASP, in r²SCAN+rVV10 without spin, then relaxed each glass's atoms and volume at 0 K. Springs kept the hot anions from pairing. So fast a quench leaves more disorder than a real glass has, and the composition may really crystallise or unmix.", "cell": "Number 1 of 6. One cell's values scatter about the glass's.", "atoms_in_the_cell": {"Hf": 12, "O": 68, "Ti": 12, "Zr": 10}, "structure": {"method": "A learned potential's quench, last relaxed in r²SCAN+rVV10 by our DFT code.", "cubic_cell_side_angstrom": 10.887, "positions_angstrom": {"Hf": [[6.33, 8.15, 1.04], [10.23, 4.85, 9.3], [9.4, 8.25, 0.32], [9.31, 7.66, 8.04], [10.59, 1.44, 8.37], [5.05, 5.56, 8.71], [7.52, 10.4, 3.26], [5.16, 2.31, 0.6], [1.71, 9.59, 7.63], [7.19, 4.81, 0.56], [9.83, 10.09, 6.01], [0.99, 6.4, 1.84]], "O": [[1.1, 5.48, 8.22], [1.68, 6.64, 3.74], [10.78, 1.38, 4.63], [3.83, 4.71, 7.24], [1.67, 2.25, 2.68], [5.16, 7.01, 2.07], [0.44, 8.16, 0.96], [4.8, 8.7, 4.98], [2.61, 7.06, 0.68], [8.63, 4.38, 10.23], [5.62, 3.69, 9.76], [1.47, 8.72, 9.43], [2.37, 8.47, 6.1], [0.73, 5.24, 0.07], [5.02, 2.36, 6.41], [1.17, 2.52, 7.12], [6.19, 9.68, 7.54], [7.23, 2.54, 0.81], [8.04, 4.64, 2.36], [7.37, 8.56, 4.18], [3.67, 7.31, 8.72], [7.5, 10.86, 0.24], [3.05, 2.46, 0.17], [7.84, 6.83, 0.6], [3.55, 2.23, 8.48], [3.78, 5.93, 4.84], [9.51, 3.87, 4.78], [3.11, 10.6, 0.25], [0.55, 3.14, 9.56], [6.35, 4.34, 7.47], [0.57, 0.12, 6.83], [9.11, 5.68, 7.66], [8.33, 8.73, 9.43], [1.29, 4.17, 5.17], [0.18, 4.49, 2.47], [8.99, 1.51, 9.69], [5.94, 0.31, 4.35], [10.12, 9.06, 4.26], [6.91, 1.42, 7.82], [8.28, 8.86, 1.97], [5.79, 9.73, 2.29], [6.53, 6.0, 5.53], [5.96, 7.19, 7.84], [8.38, 8.52, 6.48], [8.95, 0.74, 2.47], [9.88, 6.74, 2.36], [5.32, 4.13, 1.44], [8.99, 6.26, 4.7], [3.6, 10.14, 8.35], [5.28, 1.08, 9.8], [8.3, 0.21, 5.12], [10.08, 10.14, 10.83], [10.24, 6.91, 9.73], [0.83, 10.6, 2.24], [5.69, 6.18, 10.55], [3.83, 3.48, 4.21], [5.66, 9.02, 10.21], [3.09, 8.89, 3.2], [2.58, 4.79, 2.06], [1.35, 0.46, 9.33], [10.83, 8.56, 7.22], [3.27, 5.06, 9.86], [9.61, 2.89, 7.13], [6.97, 3.34, 5.1], [4.55, 1.33, 2.25], [9.16, 10.83, 7.81], [10.57, 2.06, 1.07], [3.26, 0.4, 4.4]], "Ti": [[3.31, 1.86, 3.42], [3.05, 7.75, 4.64], [4.44, 10.03, 3.62], [5.44, 2.49, 8.31], [2.44, 4.87, 4.02], [9.5, 4.99, 3.24], [10.88, 2.88, 5.66], [10.87, 1.12, 2.74], [8.63, 1.36, 0.59], [9.03, 7.82, 3.67], [4.95, 8.76, 8.62], [3.3, 0.65, 9.66]], "Zr": [[1.3, 3.29, 0.82], [8.15, 4.78, 6.09], [1.14, 9.97, 0.29], [6.76, 1.47, 5.78], [7.54, 10.7, 9.1], [5.12, 4.37, 5.64], [2.27, 3.78, 8.2], [4.13, 5.72, 0.98], [6.47, 8.05, 6.01], [1.89, 6.75, 9.65]]}}, "density": {"method": "The volume that VASP's r²SCAN+rVV10 gave after the learned potential's quench.", "known_error": "It was 4% from the measured density (root mean square) in 45 oxide glasses and dense films.", "g_per_cm3": 6.07}, "thermal_conductivity": {"method": "Calculated by the harmonic theory of Allen and Feldman, in r²SCAN+rVV10 without spin, by our plane-wave PAW DFT code. That relaxed the cell's atoms again at its volume, to 0.003 eV/Å, and found its force constants by perturbation theory, at 500 eV and Γ. They were interpolated to 4×4×4 wavevectors, with the long-ranged forces of the Born charges. A mode's diffusivity sums its couplings to the others by the heat flux, and we gave that sum's delta function a Gaussian's standard deviation of 1.2 meV, which is four spacings of the lower half of the modes. The modes have Bose–Einstein statistics, and the structure is frozen at every temperature. Anharmonicity, the long free paths of sound waves, any electrons' heat and a film's interfaces are left out.", "known_error": "It usually reads low, and it failed its check on films. For about 55 bulk oxide glasses at room temperature, it gave a median 0.8 of the measured value, and 0.65 to 1.1 for eight in ten. About a quarter of those were measured as diffusivities, which we multiplied by our own heat capacities. For 19 oxide and nitride films the median was 0.8 too, but that range was 0.5 to 1.6, and it predicted the changes between one laboratory's films no better than assuming none. In–Zn and In–Ga–Zn oxides read 0.45 to 0.75, and no oxide of Hf or Zr could be checked. Other temperatures are nearly unchecked, and the cold values can be much lower still, as Si₃N₄'s was at 100 K.", "cautions": ["Some of these results are doubtful; see the notes after them."], "at_300_k_w_per_m_k": 0.852, "along_x_y_and_z_at_300_k_w_per_m_k": [0.848, 0.923, 0.784], "by_temperature_w_per_m_k": {"100 K": 0.401, "150 K": 0.566, "200 K": 0.692, "250 K": 0.785, "300 K": 0.852, "400 K": 0.937, "500 K": 0.986, "600 K": 1.02}, "notes_on_the_results": {"cautions": ["In this cell, some interpolated modes away from Γ are imaginary, and are left out."]}}, "dielectric_response": {"method": "Perturbation theory in r²SCAN+rVV10 by our DFT code, on a shifted 2×2×2 mesh, with the ions' part from the harmonic modes at Γ. One soft mode can dominate that part in a cell.", "known_error": "These weren't themselves checked against measurements. In 356 oxide cells both constants were a median 2% above those of a method in VASP, whose static constant erred by about 25% against measured oxides. That one was 1.6 to 1.8 times too high for five of nine films with much La or Zr, and only 0.4 to 0.6 of the four highest measured constants, those of Nb₂O₅, SrTa₂O₆, LaLuO₃ and a bismuth borate.", "electronic_dielectric_constant": 4.53, "static_dielectric_constant": 21.0, "mean_born_charges_e": {"Hf": 5.07, "O": -2.48, "Ti": 4.64, "Zr": 5.21}}, "run_times": ["r²SCAN+rVV10 relaxation, perturbation theory with a field and Allen–Feldman sums in our DFT code (102 atoms): 660 s on 16 vCPUs (AMD EPYC)."]}